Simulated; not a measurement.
{"formula": "Cu3VS4", "space_group": "P-43m", "property": "an insulator's optical gap, which is its quasiparticle gap less the exciton's binding", "method": {"name": "G₀W₀ with the Bethe–Salpeter equation, starting from the crystal as relaxed in r²SCAN", "program": "dft", "as_run": ["Optical gap by G₀W₀ and the Bethe–Salpeter equation, in the DFT code, from r²SCAN's states on its structure from r²SCAN. Spin–orbit coupling, phonons and the ions' screening are left out."], "by_quantity": ["optical gap: G₀W₀ and the Bethe–Salpeter equation, for the lowest exciton, which may be dark or indirect; estimated for the indirect exciton, with the direct one at 1.86 eV"], "in_general": "The lowest singlet exciton's binding energy is taken off G₀W₀'s gap from r²SCAN. Spin–orbit coupling, phonons and the ions' screening are left out. The result missed 45 measured optical gaps above 3 eV by 0.4 eV on average, against HSE06's 0.8. It averaged 0.3 eV too low above 5 eV. Those tests extrapolated the basis, where this calculation takes the DFT code's correction for it, and their errors needn't hold where compact d or f levels form a band edge. The DFT code calculates the quasiparticle levels and solves the equation. Our own scripts extrapolate both in k-points, apply the DFT code's correction for the incomplete basis, subtract the binding from the gap, and use the Wannier–Mott formula for an exciton that is too wide.", "caveats": ["No parameter was fitted to measurement, but r²SCAN is G₀W₀'s usual start here because it came nearest to measured gaps in tests, which may have included this crystal."]}, "notes": ["Optical gap by G₀W₀ and the Bethe–Salpeter equation, in the DFT code, from r²SCAN's states on its structure from r²SCAN. Spin–orbit coupling, phonons and the ions' screening are left out."], "caution": "Some of these results are doubtful; see the notes after them.", "values": {"optical_gap_by_G₀W₀_and_the_Bethe–Salpeter_equation_in_eV": "1.59 (estimated for the indirect exciton, with the direct one at 1.86 eV)", "energy_of_the_lowest_direct_exciton_by_G₀W₀_and_the_Bethe–Salpeter_equation_in_eV": 1.86, "excess_of_the_least_direct_gap_over_the_band_gap_by_G₀W₀_before_the_exciton_in_eV": 0.27, "binding_energy_of_the_exciton_that_the_optical_gap_counts_in_eV": 0.39, "band_gap_by_G₀W₀_before_the_exciton_in_eV": 1.98, "is_found_to_have_a_dark_or_weak_lowest_exciton_with_no_bright_line_within_0.4_eV_(counted_as_no_if_its_brightness_isn't_calculated)": false}, "structure": {"cell": {"a": 5.377}, "sites": [["Cu", "3c", 0, 0.5, 0.5], ["V", "1b", 0.5, 0.5, 0.5], ["S", "4e", 0.2634, 0.2634, 0.2634]], "relaxed_in": "r²SCAN", "starting_structure": "a measured one from the Crystallography Open Database"}, "notes_on_the_results": {"notes": ["Band gap by G₀W₀: 1.98 eV, indirect, from R to X. The least direct gap is 2.25 eV, at a point near k = (0.5, 0.5, 0.2). Here k is in the reciprocal axes of the conventional cell.", "On r²SCAN's bands, all moved by one shift, the equation binds the lowest singlet exciton by 0.38 eV below the least direct gap, with an electronic permittivity of 6.42 in the random-phase approximation, after numerical corrections to the 0.39 and 0.38 eV that meshes of 128 and 512 k-points give. G₀W₀'s own levels, by a run on a coarse mesh, hardly change that.", "The lowest singlet (3 states alike) is dark, with an oscillator strength under 0.0001 per nm³. It sets the optical gap all the same, since it can still absorb a little, by itself or with a phonon. Where the first bright line lies isn't settled.", "Optical gap: 1.59 eV, with a numerical error of about 0.25 eV. That error's share from the basis isn't measured for this crystal, but is taken as 40% of G₀W₀'s correction for it, and at least 0.25 eV. The optical gap is an estimate of the indirect exciton's energy. Only the direct exciton is calculated, which lies at 1.86 eV, and the indirect one is taken to be bound as strongly. A compact exciton gains less from an indirect gap, so the real edge may lie somewhat higher. Light makes an indirect exciton only with a phonon, so absorption begins weakly.", "The compact d levels of Cu and V converge very slowly with the basis in GW, so where they form a band edge, the gap rests on the DFT code's correction for that basis, and may be off by a few tenths of an eV. But its accuracy isn't established for V, where the error may be larger."], "on_the_method": {"caveats": ["The optical gap is an estimate of the indirect exciton's energy.", "The compact d levels of Cu and V converge very slowly with the basis in GW, so where they form a band edge, the gap rests on the DFT code's correction for that basis, and may be off by a few tenths of an eV. But its accuracy isn't established for V, where the error may be larger."], "uncertainty_of_the_calculation": {"optical gap": "0.25 eV"}}}, "run_times": {"this_calculation": ["G₀W₀@r²SCAN quasiparticle energies with their ground state, 2 runs (8 atoms, 400 bands, 100 eV screening cutoff): 59 s (32 k-points) and 2.0 min (54 k-points) on 4 vCPUs (AMD EPYC).", "G₀W₀@r²SCAN quasiparticle energies without the basis correction, with their ground state (8 atoms, 54 k-points, 400 bands, 100 eV screening cutoff): 27 s on 4 vCPUs (Intel Xeon).", "G₀W₀@r²SCAN quasiparticle energies with the basis correction, with their ground state (8 atoms, 54 k-points, 264 bands, 100 eV screening cutoff): 29 s on 4 vCPUs (Intel Xeon).", "r²SCAN single point with band energies, 4 runs (8 atoms): from 5 s (54 k-points, bands at 8 k-points) to 13 s (256 k-points, bands at 10 k-points) on 4 vCPUs, summing to 39 s.", "r²SCAN DFPT permittivity and Born charges with their ground state (8 atoms, 128 k-points, 128-point k-mesh for the field's response in a reduced basis, 768-point k-mesh for the sum of the electric susceptibility): 1.7 min on 4 vCPUs (AMD EPYC).", "BSE@r²SCAN singlet and triplet excitons with their ground state and RPA screening, 5 runs (8 atoms): from 17 s (128 k-points, 7 valence and 5 conduction bands, 125 empty bands in the screening, 50 eV screening cutoff) to 3.5 min (8×8×8 k-mesh, 7 valence and 5 conduction bands, 125 empty bands in the screening, 50 eV screening cutoff) on 16 vCPUs (AMD EPYC), summing to 4.8 min.", "BSE@G₀W₀@r²SCAN singlet exciton with its quasiparticle energies and ground state (8 atoms, 128 k-points, 7 valence and 5 conduction bands, 353 empty bands in the screening, 100 eV screening cutoff): 7.1 min on 16 vCPUs (Intel Xeon).", "Together these used 3.6 vCPU-hours."]}}